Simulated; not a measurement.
{"formula": "Co2(PO4)(OH)", "space_group": "Pnnm", "property": "orbital make-up of the electronic states", "method": {"name": "r²SCAN+U (U = 2.3 eV on Co), with Löwdin's projections of the states", "program": "our DFT code", "known_error": "In our tests on eleven compounds of Cr to Ni, VASP's U, which acts on other orbitals than our DFT code's, gave the d states 1 to 9 points more of the valence edge, in one made the lowest empty state another band's, and moved the d states' centre up by up to 0.4 eV and the anion's p down by up to 0.6 in the five where those were compared, while another choice of orbitals often changes a share by 10 to 60% of itself."}, "notes": ["Our DFT code projects the states on free atoms' orbitals, made orthogonal by Löwdin's method, and our own script averages over energy, so counts and shares are approximate.", "A shell's centre is the mean energy of the middle 80% of its filled states, over all its element's atoms, and its marks are the means around their 10% and 90% points. Its count includes its share of the bonds, so a formally empty shell has one too.", "What a shell has below the lowest energy that is counted, as in the 2s bands of N, O and F, is left out, so its count can be short.", "Energies are from the valence-band top, and states are counted down to −12 eV. A shell may have gaps between its marks, so its centre is a mean and needn't be a level. Weight in a distant band can pull a mark far out, and the centre too.", "The U lowers the filled states of the shell that it acts on and raises the empty ones, so these figures depend on its size.", "The shares of the highest filled and the lowest empty state are means over any states that are degenerate with them. Those within 0.3 eV can differ, since a flatter band nearby can outweigh that state.", "The rest of the states lies in shells that aren't named, such as most elements' outer s, or in no orbital, as between the atoms. Most metals' empty p shells aren't projected on, so their neighbours' counts and shares take in part of that weight.", "The remaining notes are on the crystal's structure and ground state.", "In our tests on oxides, the gap in r²SCAN with a U missed measured ones by 0.5 eV on average, and was about as often too wide as too narrow.", "r²SCAN+U can choose the wrong magnetic order, or give one to a crystal that really has none."], "caution": "The crystal's structure or ground state is in some doubt; see the notes after the results.", "structure": {"cell": {"a": 8.111, "b": 8.336, "c": 5.983}, "sites": [["Co", "4e", 0, 0, 0.2458], ["Co", "4g", 0.1398, 0.3712, 0], ["H", "4g", 0.2263, 0.0833, 0], ["P", "4g", 0.2472, 0.7418, 0], ["O", "4g", 0.1088, 0.6139, 0], ["O", "4g", 0.1154, 0.1251, 0], ["O", "4g", 0.4119, 0.6479, 0], ["O", "8h", 0.2312, 0.849, 0.2091]], "relaxed_in": "r²SCAN+U (U = 2.3 eV on Co)", "starting_structure": "a calculated one from the Materials Project"}, "values": {"filled_shells": {"Co 3d": {"electrons_per_atom": 7.2, "centre_eV": -2.6, "lower_mark_eV": -5.6, "upper_mark_eV": -0.6}, "H 1s": {"electrons_per_atom": 0.3, "centre_eV": -6.62, "lower_mark_eV": -7.4, "upper_mark_eV": -3.6}, "P 3p": {"electrons_per_atom": 1.0, "centre_eV": -6.29, "lower_mark_eV": -7.4, "upper_mark_eV": -3.2}, "O 2p": {"electrons_per_atom": 5.1, "centre_eV": -4.13, "lower_mark_eV": -7.4, "upper_mark_eV": -1.3}}, "shares_within_0.3_eV_of_the_valence_band_top_percent": {"Co 3d": 59, "O 2p": 40, "the rest": 2}, "shares_within_0.3_eV_of_the_conduction_band_bottom_percent": {"Co 3d": 94, "O 2p": 4, "the rest": 2}, "shares_of_the_highest_filled_state_percent": {"Co 3d": 50, "O 2p": 49, "the rest": 1}, "shares_of_the_lowest_empty_state_percent": {"Co 3d": 92, "O 2p": 4, "P 3p": 1, "the rest": 3}}, "ground_state": {"method": "r²SCAN+U", "program": "our DFT code", "energy_above_hull_meV_per_atom": 0, "magnetic_order": "antiferromagnetic"}, "notes_on_the_results": {"notes": ["The remaining notes are on the crystal's structure and ground state.", "The electrons with a U may settle in several states, and this is the lowest that a search found in this cell."]}, "run_times": {"this_property": ["Our DFT code, r²SCAN+U single point with density of states (36 atoms, 45 k-points, 490-point k-mesh for the density of states, spin-polarised): 2.9 min on 16 vCPUs (AMD EPYC)."]}}